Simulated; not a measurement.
{"formula": "TiCl4", "space_group": "P2_1/c", "property": "formation and cohesive energy", "units": {"formation energy": "eV per atom", "cohesive energy": "eV per atom"}, "notes": ["The measured volume is a single paper's, mostly at room temperature, and other papers' can differ from it by 1 or 2%.", "These energies are for 0 K, without zero-point motion, and without spin–orbit coupling unless their method names it.", "The starting structure is a measured one from the Crystallography Open Database, with 20 atoms in the primitive cell.", "A method without structure_from relaxed the crystal itself. Its time sums all of its runs on this crystal, with any search of magnetic orders. A method with structure_from starts from that ground state, whose runs its time leaves out, and so does one with relaxed_again_from, which then relaxes the crystal by its own method. Runs on elements and free atoms, which many crystals share, are mostly left out too. Machines differ, so like runs' times can differ severalfold. K-points are counted before symmetry."], "caution": "Some of these results are doubtful; see the notes after them.", "calculated": {"learned potentials": [{"method": "MACE-MPA-0 (a learned potential that was trained on PBE), at its own relaxed structure and not DFT's", "program": "UPET 0.3.1; MACE 0.3.16; ASE 3.30", "values": {"formation energy": -1.6}, "vCPU_hours": 0.75, "longest_run": "The learned potentials MACE-MPA-0, PET-MAD, PET-OMat and PET-OMATPES, relaxation in each (20 atoms): 86 s on 4 vCPUs (AMD EPYC)", "time_is_shared_with": ["PET-MAD", "PET-OMATPES", "PET-OMat"]}, {"method": "PET-MAD (a learned potential that was trained on r²SCAN), at its own relaxed structure and not DFT's", "program": "UPET 0.3.1; MACE 0.3.16; ASE 3.30", "values": {"formation energy": -1.843}, "vCPU_hours": 0.75, "longest_run": "The learned potentials MACE-MPA-0, PET-MAD, PET-OMat and PET-OMATPES, relaxation in each (20 atoms): 86 s on 4 vCPUs (AMD EPYC)", "time_is_shared_with": ["PET-OMATPES", "PET-OMat", "MACE-MPA-0"]}, {"method": "PET-OMat (a learned potential that was trained on PBE), at its own relaxed structure and not DFT's", "program": "UPET 0.3.1; MACE 0.3.16; ASE 3.30", "values": {"formation energy": -1.594}, "vCPU_hours": 0.75, "longest_run": "The learned potentials MACE-MPA-0, PET-MAD, PET-OMat and PET-OMATPES, relaxation in each (20 atoms): 86 s on 4 vCPUs (AMD EPYC)", "time_is_shared_with": ["PET-MAD", "PET-OMATPES", "MACE-MPA-0"]}, {"method": "PET-OMATPES (a learned potential that was trained on r²SCAN), at its own relaxed structure and not DFT's", "program": "UPET 0.3.1; MACE 0.3.16; ASE 3.30", "values": {"formation energy": -1.819}, "vCPU_hours": 0.75, "longest_run": "The learned potentials MACE-MPA-0, PET-MAD, PET-OMat and PET-OMATPES, relaxation in each (20 atoms): 86 s on 4 vCPUs (AMD EPYC)", "time_is_shared_with": ["PET-MAD", "PET-OMat", "MACE-MPA-0"]}], "the local density approximation": [{"method": "LDA", "program": "our DFT code", "notes": ["Its PAW files were made for PBE, and in tests two programs' LDA formation energies typically differed by 0.01 eV per atom, and by 0.02 in oxides."], "values": {"formation energy": -1.739}, "volume_above_measured_percent": -12.7, "vCPU_hours": 0.16, "longest_run": "Our DFT code, LDA single point (20 atoms, 18 k-points, spin-polarised): 12 s on 4 vCPUs (AMD EPYC)"}], "GGAs": [{"method": "BLYP", "program": "our DFT code", "caution": "Some of these results are doubtful; see the notes after them.", "values": {"formation energy": -1.767}, "volume_above_measured_percent": 494.7, "vCPU_hours": 0.82, "longest_run": "Our DFT code, BLYP relaxation (20 atoms, 18 k-points, 26 steps): 1.9 min on 16 vCPUs (AMD EPYC)"}, {"method": "PBE", "program": "VASP 6.6.1", "caution": "Some of these results are doubtful; see the notes after them.", "values": {"formation energy": -1.651}, "volume_above_measured_percent": 40.1}, {"method": "PBE", "program": "our DFT code", "caution": "Some of these results are doubtful; see the notes after them.", "values": {"formation energy": -1.661}, "volume_above_measured_percent": 41.1, "vCPU_hours": 0.29, "longest_run": "Our DFT code, PBE single point with band energies (20 atoms, 12 k-points, bands at 51 k-points): 21 s on 16 vCPUs (AMD EPYC)"}, {"method": "PBEsol", "program": "our DFT code", "values": {"formation energy": -1.625}, "volume_above_measured_percent": 14.7, "vCPU_hours": 0.29, "longest_run": "Our DFT code, PBEsol single point with band energies (20 atoms, 18 k-points, bands at 44 k-points): 24 s on 16 vCPUs (Intel Xeon)"}, {"method": "PBEsol", "program": "VASP 6.6.1", "values": {"formation energy": -1.617}, "volume_above_measured_percent": 15.3}, {"method": "revPBE", "program": "our DFT code", "caution": "Some of these results are doubtful; see the notes after them.", "values": {"formation energy": -1.653}, "volume_above_measured_percent": 114.5, "vCPU_hours": 0.31, "longest_run": "Our DFT code, revPBE relaxation (20 atoms, 18 k-points, 19 steps): 31 s on 16 vCPUs (AMD EPYC)"}, {"method": "RPBE", "program": "our DFT code", "caution": "Some of these results are doubtful; see the notes after them.", "values": {"formation energy": -1.669}, "volume_above_measured_percent": 69.9, "vCPU_hours": 0.33, "longest_run": "Our DFT code, RPBE single point with band energies (20 atoms, 12 k-points, bands at 58 k-points): 22 s on 16 vCPUs (AMD EPYC)"}], "GGAs with dispersion forces": [{"method": "BEEF-vdW", "program": "VASP 6.6.1", "values": {"formation energy": -1.775}, "volume_above_measured_percent": 15.6}, {"method": "optB86b-vdW", "program": "VASP 6.6.1", "values": {"formation energy": -1.777}, "volume_above_measured_percent": -1.9}, {"method": "optB88-vdW", "program": "VASP 6.6.1", "values": {"formation energy": -1.828}, "volume_above_measured_percent": -2.5}, {"method": "PBE+D3", "program": "our DFT code", "values": {"formation energy": -1.673}, "volume_above_measured_percent": 0.4, "vCPU_hours": 0.26, "longest_run": "Our DFT code, PBE+D3 single point with band energies (20 atoms, 18 k-points, bands at 62 k-points): 28 s on 16 vCPUs (Intel Xeon)"}, {"method": "rev-vdW-DF2", "program": "VASP 6.6.1", "values": {"formation energy": -1.745}, "volume_above_measured_percent": -0.9}, {"method": "revPBE+D3", "program": "our DFT code", "values": {"formation energy": -1.639}, "volume_above_measured_percent": -2.9, "vCPU_hours": 0.18, "longest_run": "Our DFT code, revPBE+D3 single point (20 atoms, 18 k-points, spin-polarised): 12 s on 4 vCPUs (AMD EPYC)"}, {"method": "rVV10", "program": "VASP 6.6.1", "values": {"formation energy": -1.775}, "volume_above_measured_percent": -4.5}, {"method": "vdW-DF-cx", "program": "VASP 6.6.1", "values": {"formation energy": -1.729}, "volume_above_measured_percent": 8.4}, {"method": "vdW-DF2", "program": "VASP 6.6.1", "values": {"formation energy": -1.884}, "volume_above_measured_percent": 5.0}, {"method": "vdW-DF3-opt2", "program": "VASP 6.6.1", "values": {"formation energy": -1.763}, "volume_above_measured_percent": -4.0}, {"method": "BEEF-vdW, with its ensemble's spread", "program": "VASP 6.6.1", "relaxed_again_from": "r²SCAN+rVV10", "uncertainty_of_the_calculation": {"formation energy": 0.19}, "values": {"formation energy": -1.775}}], "meta-GGAs": [{"method": "LAK", "program": "VASP 6.6.1", "notes": ["Its formation energy is from ω-Ti (space group P6/mmm, ferrimagnetic in LAK, unlike the real metal; LAK puts this form 16 meV per atom lower than hcp Ti) and Cl₂ molecules."], "values": {"formation energy": -1.928}, "volume_above_measured_percent": -3.1}, {"method": "MS2", "program": "VASP 6.6.1", "values": {"formation energy": -1.694}, "volume_above_measured_percent": 16.9}, {"method": "revTPSS", "program": "VASP 6.6.1", "notes": ["In our tests this functional took one or more elements, which it isn't run on, to energies that seem too low by over 0.1 eV per atom. A compound could do the same."], "caution": "Some of these results are doubtful; see the notes after them.", "values": {"formation energy": -1.61}, "volume_above_measured_percent": 76.5}, {"method": "r²SCAN", "program": "our DFT code", "notes": ["Its formation energy is from ω-Ti (space group P6/mmm, lower in r²SCAN than its usual form) and Cl₂ molecules."], "values": {"formation energy": -1.84, "cohesive energy": 3.81}, "volume_above_measured_percent": 7.9, "vCPU_hours": 0.28, "longest_run": "Our DFT code, r²SCAN single point with band energies (20 atoms, 18 k-points, bands at 80 k-points): 23 s on 16 vCPUs (AMD EPYC)"}, {"method": "r²SCAN", "program": "VASP 6.6.1", "notes": ["Its formation energy is from ω-Ti (space group P6/mmm, lower in r²SCAN than its usual form) and Cl₂ molecules."], "values": {"formation energy": -1.836, "cohesive energy": 3.79}, "volume_above_measured_percent": 7.2}, {"method": "r²SCAN+D3", "program": "our DFT code", "values": {"formation energy": -1.864}, "volume_above_measured_percent": -1.1, "vCPU_hours": 0.25, "longest_run": "Our DFT code, r²SCAN+D3 single point with band energies (20 atoms, 18 k-points, bands at 62 k-points): 18 s on 16 vCPUs (AMD EPYC)"}, {"method": "r²SCAN+D4", "program": "our DFT code", "values": {"formation energy": -1.894}, "volume_above_measured_percent": 0.6, "vCPU_hours": 0.22, "longest_run": "Our DFT code, r²SCAN+D4 single point with band energies (20 atoms, 18 k-points, bands at 68 k-points): 18 s on 16 vCPUs (Intel Xeon)"}, {"method": "r²SCAN+rVV10", "program": "our DFT code", "notes": ["Its formation energy is from ω-Ti (space group P6/mmm, lower in r²SCAN+rVV10 than its usual form) and Cl₂ molecules."], "values": {"formation energy": -1.886, "cohesive energy": 3.92}, "volume_above_measured_percent": -3.2, "vCPU_hours": 0.52, "longest_run": "Our DFT code, r²SCAN+rVV10 single point with band energies (20 atoms, 18 k-points, bands at 63 k-points): 43 s on 16 vCPUs (AMD EPYC)"}, {"method": "r²SCAN-L", "program": "VASP 6.6.1", "notes": ["In our tests this functional took one or more elements, which it isn't run on, to energies that seem too low by over 0.1 eV per atom. A compound could do the same."], "values": {"formation energy": -1.786}, "volume_above_measured_percent": 3.3}, {"method": "SCAN", "program": "VASP 6.6.1", "notes": ["Its formation energy is from ω-Ti (space group P6/mmm, ferrimagnetic in SCAN, unlike the real metal; SCAN puts this form 27 meV per atom lower than hcp Ti) and Cl₂ molecules."], "values": {"formation energy": -1.852}, "volume_above_measured_percent": 4.6}], "hybrid functionals": [{"method": "B3LYP", "program": "our DFT code", "caution": "Some of these results are doubtful; see the notes after them.", "values": {}, "volume_above_measured_percent": 366.5, "vCPU_hours": 2.6, "longest_run": "Our DFT code, B3LYP relaxation (20 atoms, 9 k-points, 19 steps): 6.0 min on 16 vCPUs (AMD EPYC)"}, {"method": "HSE06", "program": "our DFT code", "caution": "Some of these results are doubtful; see the notes after them.", "values": {"formation energy": -1.743}, "volume_above_measured_percent": 38.8, "vCPU_hours": 1.5, "longest_run": "Our DFT code, HSE06 relaxation (20 atoms, 9 k-points, 10 steps): 81 s on 16 vCPUs (AMD EPYC)", "notes_on_the_results": {"notes": ["Its formation energy is from ω-Ti (space group P6/mmm, ferrimagnetic in the lowest state that our search found in HSE06, unlike the real metal; HSE06 puts this form 38 meV per atom lower than hcp Ti) and Cl₂ molecules."]}}, {"method": "HSE06+D3", "program": "our DFT code", "values": {"formation energy": -1.742}, "volume_above_measured_percent": -2.4, "vCPU_hours": 0.67, "longest_run": "Our DFT code, HSE06+D3 relaxation (20 atoms, 8 k-points, 5 steps): 45 s on 16 vCPUs (AMD EPYC)", "notes_on_the_results": {"notes": ["Its formation energy is from ω-Ti (space group P6/mmm, ferrimagnetic in the lowest state that our search found in HSE06+D3, unlike the real metal; HSE06+D3 puts this form 37 meV per atom lower than hcp Ti) and Cl₂ molecules."]}}, {"method": "HSEsol", "program": "our DFT code", "values": {"formation energy": -1.726}, "volume_above_measured_percent": 16.4, "vCPU_hours": 1.9, "longest_run": "Our DFT code, HSEsol relaxation (20 atoms, 9 k-points, 6 steps): 4.3 min on 16 vCPUs (AMD EPYC)", "notes_on_the_results": {"notes": ["Its formation energy is from ω-Ti (space group P6/mmm, ferrimagnetic in the lowest state that our search found in HSEsol, unlike the real metal; HSEsol puts this form 27 meV per atom lower than hcp Ti) and Cl₂ molecules."]}}, {"method": "PBE0", "program": "our DFT code", "caution": "Some of these results are doubtful; see the notes after them.", "values": {}, "volume_above_measured_percent": 39.1, "vCPU_hours": 1.6, "longest_run": "Our DFT code, PBE0 relaxation (20 atoms, 9 k-points, 16 steps): 2.0 min on 16 vCPUs (AMD EPYC)"}, {"method": "r²SCAN0", "program": "our DFT code", "values": {}, "volume_above_measured_percent": 8.9, "vCPU_hours": 0.56, "longest_run": "Our DFT code, r²SCAN0 relaxation (20 atoms, 9 k-points, 5 steps): 49 s on 16 vCPUs (AMD EPYC)"}, {"method": "r²SCANh", "program": "our DFT code", "values": {}, "volume_above_measured_percent": 8.1, "vCPU_hours": 0.54, "longest_run": "Our DFT code, r²SCANh single point with band energies (20 atoms, 12 k-points, bands at 4 k-points): 41 s on 16 vCPUs (AMD EPYC)"}], "the RPA": [{"method": "RPA", "program": "VASP 6.6.1", "structure_from": "r²SCAN+rVV10", "qualified_as": {"formation energy": "from hcp Ti"}, "uncertainty_of_the_calculation": {"formation energy": 0.03, "cohesive energy": 0.13}, "notes": ["The RPA's orbitals, r²SCAN's and not PBEsol's, were chosen here partly because they matched measured energies and volumes slightly better, in tests that may have included this crystal."], "values": {"formation energy": -1.68, "cohesive energy": 3.53}}], "quantum Monte Carlo and coupled clusters": [{"method": "diffusion Monte Carlo", "program": "QMCPACK 4.4.0; Quantum ESPRESSO 7.5", "structure_from": "r²SCAN+rVV10", "uncertainty_of_the_calculation": {"cohesive energy": 0.09}, "notes": ["In our tests, compounds of Ti were bound too weakly, by up to 0.8 eV for each such atom, so the cohesive energy of TiCl₄ may be up to 0.16 eV per atom too low, beyond its error.", "Spin–orbit coupling, which is left out, lowers the free atoms by about 0.04 eV per atom, by measured or calculated levels, so the cohesive energy of TiCl₄ is too high by up to about that much, here and in a functional alike."], "values": {"cohesive energy": 3.59}}]}, "without_a_value": [{"methods": ["AM05 in VASP"], "why": "It gave no result. The electrons did not reach self-consistency."}, {"methods": ["r²SCAN in ABINIT"], "why": "It gave no result. It was stopped before it finished."}, {"methods": ["OFR2 in VASP"], "why": "Our set-up doesn't run it."}, {"methods": ["AFQMC on cohesion"], "why": "Our set-up doesn't run it: Its cell has over 96 electrons to be walked, which is too many for the memory that a run is given here, in the larger basis that a cohesive energy needs."}], "notes_on_the_results": {"notes_on_several_methods": [{"methods": ["BLYP", "PBE in our DFT code", "revPBE", "RPBE", "revTPSS", "B3LYP", "HSE06 in our DFT code"], "note": "Its relaxation moved far from the starting structure, so its bonding may differ from the real crystal's."}, {"methods": ["BLYP", "PBE", "revPBE", "RPBE", "revTPSS", "B3LYP", "HSE06", "PBE0"], "note": "Its layers, chains or molecules are all but unbound in this functional, so its volume probably depends on where the relaxation stopped."}]}}